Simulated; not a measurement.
{"formula": "Ba2NbF8", "space_group": "Cm", "property": "electronic permittivity and Born charges", "method": {"name": "HSE06 perturbation theory, with the ions held, on the structure from r²SCAN, in its magnetic order and averaged over that order's domains", "program": "dft", "known_error": "In our tests of HSE06 on 15 magnetic insulators, beside four in which it gave no value or didn't finish, the electronic permittivity was typically 6% from the measured one, and no crystal's mean error was much over 10%, except in two compounds of Eu, whose values were 20 and 51% too high, but no tested crystal had a moment on a 4d or 5d metal."}, "notes": ["The indices and the reflectance, at normal incidence, hold well below the gap and above the vibrations, and the polarisability is by Clausius and Mossotti's relation. A single permittivity is a mean over directions, and the single index and the reflectance follow from the mean electronic permittivity. The principal indices are listed lowest first, and the birefringence is their spread.", "Tensors have x along a and y in the plane of a and b, and a Born tensor is that of the atom at its site's listed position, with a row for each direction of the field. An element's sites are numbered in the structure's order.", "The structure's stability wasn't tested in HSE06.", "The remaining notes are on the crystal's structure and ground state.", "r²SCAN can choose the wrong magnetic order, or give one to a crystal that really has none."], "caution": "Some of these results are doubtful; see the notes after them.", "values": {"electronic_permittivity": 2.45, "refractive_index": 1.57, "principal_refractive_indices": [1.556, 1.563, 1.579], "birefringence": 0.023, "reflectance_below_the_gap": 0.049, "electronic_polarisability_Å3_per_formula_unit": 13.2, "electronic_permittivity_tensor": [[2.47, 0, -0.03], [0, 2.42, 0], [-0.03, 0, 2.47]], "born_charges_e": [{"site": "Ba", "mean": 2.71, "tensor": [[2.6, -0.1, -0.1], [-0.11, 2.69, 0], [-0.1, 0.06, 2.86]]}, {"site": "Nb", "mean": 4.51, "tensor": [[4.75, 0, 0.14], [0, 4.33, 0], [0.15, 0, 4.46]]}, {"site": "F1", "mean": -1.11, "tensor": [[-1.73, 0, 0.01], [0, -0.93, 0], [0.04, 0, -0.68]]}, {"site": "F2", "mean": -1.25, "tensor": [[-1.38, 0, 0.81], [0, -0.58, 0], [0.79, 0, -1.8]]}, {"site": "F3", "mean": -1.25, "tensor": [[-1.25, 0.64, -0.24], [0.59, -1.32, 0.39], [-0.25, 0.48, -1.19]]}, {"site": "F4", "mean": -1.21, "tensor": [[-0.9, 0.38, -0.14], [0.26, -1.48, 0.56], [-0.14, 0.6, -1.25]]}, {"site": "F5", "mean": -1.32, "tensor": [[-1.26, -0.01, 0], [-0.02, -1.3, 0.01], [0, 0.01, -1.41]]}]}, "structure": {"cell": {"a": 6.383, "b": 15.498, "c": 4.175, "beta": 124.74}, "sites": [["Ba", "4b", 0, 0.165, 0], ["Nb", "2a", 0.4882, 0, 0.0514], ["F", "2a", 0.1749, 0, 0.0623], ["F", "2a", 0.6073, 0, 0.6645], ["F", "4b", 0.2689, 0.4139, 0.3122], ["F", "4b", 0.2888, 0.1034, 0.7391], ["F", "4b", 0.5002, 0.2312, 0.4941]], "relaxed_in": "r²SCAN", "starting_structure": "a calculated one from the Alexandria database"}, "ground_state": {"method": "r²SCAN", "program": "dft", "energy_above_hull_meV_per_atom": 55, "magnetic_order": "antiferromagnetic"}, "notes_on_the_results": {"notes": ["Where the gap without exact exchange is narrow or closed, as it is here, HSE06's electronic permittivity can be far off.", "The remaining notes are on the crystal's structure and ground state.", "Without a U, the gap in r²SCAN of a compound with moments on an open d shell can be several times too narrow."]}, "run_times": {"this_property": ["HSE06 single point (22 atoms, 36 k-points, spin-polarised): 2.9 min on 16 vCPUs (Intel Xeon).", "HSE06 DFPT permittivity and Born charges with their ground state (22 atoms, 36 k-points, further k-points of its own for the field's response, spin-polarised): 17 min on 32 vCPUs (Intel Xeon).", "Together these used 9.7 vCPU-hours."]}}